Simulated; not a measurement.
{"formula": "Sc2FeC2", "space_group": "C2/m", "property": "relaxed structure and formation energy", "method": {"name": "r²SCAN", "program": "dft", "known_error": "On magnetic metals in our tests, it missed measured formation enthalpies by 0.08 eV per atom and volumes by 2% on average. Its competing phases and elements may have used any of our builds. Put on one zero, their energies agreed within 0.13 meV per atom in nine of ten, but about one magnetic run in fifty ended in another state."}, "notes": ["A learned potential took the relaxation's first steps, and DFT finished it. No distortion of lower symmetry was looked for, except any that an order of spins or orbitals brings, so the crystal may be unstable against one.", "The hull is built from a list of measured and predicted phases of these elements, in the same method. Most of those were relaxed by a learned potential and then loosely by DFT, which in a few left the potential's cell as it was.", "In our tests the cohesive energies of 22 transition metals missed by 0.4 eV per atom on average, and a compound carries its elements' errors in proportion.", "The states at the Fermi level are averaged over about 0.1 eV.", "A label such as Sc1 counts that element's sites, in the structure's order.", "The formation energy is relative to hcp Sc (ferromagnetic in r²SCAN, unlike the real metal; the moments lower that metal by about 40 meV per Sc atom), ferromagnetic bcc Fe and graphite.", "r²SCAN puts the magnetic metals Cr, Fe and Co too low in energy beside many of their compounds, so one that has been made can seem unstable, most of all where that element is among its competing phases. In our tests, the formation energies of CoSb, Co₂P, Zr₂Co, HfCo₂, FeGe, FeSi and Cr₃Si lay about 0.1 to 0.2 eV per atom above measured ones, but those of Pt's alloys with Cr or Fe (CrPt₃, FePt, FePt₃ and Fe₃Pt) lay about as far below.", "r²SCAN can give a metal moments that are too large, or that the real one lacks, and can choose the wrong order."], "values": {"formation_energy_eV_per_atom": -0.452, "energy_above_hull_meV_per_atom": 32, "cohesive_energy_eV_per_atom": 6.04, "band_gap_eV": 0.0, "states_at_fermi_level_per_eV_per_atom": 0.35, "unenhanced_sommerfeld_coefficient_mJ_per_K2_per_mol_of_atoms": 0.82, "density_g_per_cm3": 4.21, "volume_Å3_per_atom": 13.38, "magnetic_order": "antiferromagnetic", "kind_of_order_is_decided_in_this_method": true, "net_moment_μB_per_formula_unit": 0.0, "dimensions_of_bonding": 3, "is_polar": false, "nearest_neighbours_Å": {"Fe–C": 1.89, "Sc–C": 2.2}, "neighbours": {"Sc1": "4 C (1 at 2.20, 1 at 2.28 and 2 at 2.35 Å), 5 Fe (2 at 3.08, 1 at 3.15 and 2 at 3.17 Å) and 7 Sc at 3.09 to 3.38 Å", "Sc2": "5 C at 2.30 to 2.46 Å, 3 Fe (1 at 2.82 and 2 at 3.01 Å) and 8 Sc at 3.20 to 3.32 Å", "Fe": "3 C at 1.89 Å, 1 Fe at 2.42 Å and 8 Sc at 2.82 to 3.17 Å", "C1": "1 Fe at 1.89 Å and 5 Sc at 2.20 to 2.36 Å", "C2": "2 Fe at 1.89 Å (80° apart) and 4 Sc (1 at 2.30, 2 at 2.35 and 1 at 2.46 Å)"}, "lowest_mixture_of_other_formulas": [{"formula": "Sc3FeC4", "space_group": "Immm", "share_of_atoms": 0.457, "formation_energy_eV_per_atom": -0.499, "structure_is_from": "the Materials Project"}, {"formula": "Sc4C3", "space_group": "I-43d", "share_of_atoms": 0.4, "formation_energy_eV_per_atom": -0.641, "structure_is_from": "the Materials Project"}, {"formula": "Fe", "share_of_atoms": 0.143}], "energy_above_that_mixture_meV_per_atom": 32}, "structure": {"cell": {"a": 10.267, "b": 4.668, "c": 6.364, "beta": 118.68}, "sites": [["Sc", "4i", 0.0328, 0, 0.2639], ["Sc", "4i", 0.3232, 0, 0.9026], ["Fe", "4i", 0.3663, 0, 0.3752], ["C", "4i", 0.1779, 0, 0.0981], ["C", "4i", 0.4825, 0, 0.7128]], "relaxed_in": "r²SCAN", "before_relaxation": {"source": "a calculated one, made by putting other elements into a structure from the Materials Project or the Crystallography Open Database and relaxing it with the learned potential PET-OMat", "space_group": "C2/m", "cell": {"a": 10.282, "b": 4.665, "c": 6.274, "beta": 119.8}, "sites": [["Sc", "4i", 0.0354, 0, 0.273], ["Sc", "4i", 0.322, 0, 0.893], ["Fe", "4i", 0.3681, 0, 0.371], ["C", "4i", 0.1791, 0, 0.1025], ["C", "4i", 0.4829, 0, 0.7127]]}}, "notes_on_the_results": {"notes": ["Through its 4 C, Sc1 shares edges with 5 Sc, and corners with 4 Sc (Sc–C–Sc 90 to 177°) and 6 Fe. Through its 5 C, Sc2 shares edges with 7 Sc and 1 Fe, and corners with 4 Sc (Sc–C–Sc 90 to 180°) and 5 Fe. Through its 3 C, Fe shares edges with 1 Sc and 1 Fe, and corners with 11 Sc.", "Another structure of this formula, one from Alexandria in space group Pnma, lies 38 meV per atom above the crystal."]}, "run_times": {"relaxation_and_ground_state": ["r²SCAN single point, 2 runs (10 atoms): 10 s (240 k-points, light settings) and 12 s (72 k-points, spin-polarised) on 4 vCPUs (AMD EPYC).", "r²SCAN single point, 23 runs (spin-polarised): from 7 s (10 atoms, 256 k-points, light settings) to 41 s (20 atoms, 384 k-points) on 16 vCPUs (AMD EPYC), summing to 6.0 min.", "r²SCAN relaxation, 4 runs (spin-polarised): from 26 s (20 atoms, 150 k-points, 6 steps) to 35 s (20 atoms, 144 k-points, 5 steps) on 16 vCPUs (AMD EPYC), summing to 2.0 min.", "r²SCAN single point with band energies (20 atoms, 384 k-points, bands at 254 k-points, spin-polarised): 66 s on 16 vCPUs (AMD EPYC).", "Together these used 2.4 vCPU-hours."]}}